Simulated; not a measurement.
{"title": "The residual resistivity of RhAl (CsCl type) with Cu on sites of Al, 2.8 for each 100 of all its sites, which is 6% of its Al sites", "composition, at.%": {"Rh": 50.0, "Al": 47.2, "Cu": 2.8}, "the perfect crystal": "RhAl (CsCl type), Pm-3m (221)", "series": ["The residual resistivity of RhAl (CsCl type) with Cu on sites of Al", "The residual resistivity of RhAl (CsCl type) with defects, about 3 for each 100 of all the crystal's sites", "The residual resistivity of aluminides with Cu on sites of Al, about 3 for each 100 of all the crystal's sites"], "method": "The Kubo–Greenwood formula, summed by our own script on the levels and velocities of plane-wave PAW DFT in VASP 6.6.1, in r²SCAN, PBEsol and LDA, all on structures that PBEsol relaxed at 400 eV on 2×2×2 k-points. Each method has one self-consistent run on each cell, on 8 other inequivalent k-points, at 400 eV, with a Gaussian smearing of 0.1 eV and the PBE PAW datasets Al, Cu and Rh. The runs have no spin, and no moments were tried. A periodic cell conducts perfectly by itself, so each one's conductivity, as a mean over directions, was summed with an added scattering rate η of 0.1 to 0.5 eV (a Lorentzian's half width), and fitted to 1/(ρ + aη) + cη. The result is the cells' mean ρ, and the extrapolation is our own. The atoms are at rest, so it leaves out phonons, as well as grain boundaries, surfaces, spin–orbit coupling and localisation beyond the cell.", "structures found by": "Three supercells of different shapes each had 106 Rh and 106 Al sites. In each, 6 random Al atoms were replaced by Cu. Each cell was shaken and relaxed on the learned potential PET-MAD, and PBEsol then relaxed its atoms and its cell. The disorder is frozen in, and wasn't annealed. We didn't calculate whether the crystal would hold so much, or would hold it in this form, so a real film may instead have other defects, clusters or a second phase.", "our tests": "We compared about 680 of our results with about 3 defects for each 100 sites, in PBEsol, with the dilute limit by another method and program, which they needn't match exactly. In hosts with ample carriers, about 530 defects with no spin gave a median of 0.99 times that limit, with four fifths between 0.78 and 1.22 times, and all between 0.3 and 2.5. Another 70 weak scatterers, whose limit is under 5 µΩ·cm, gave 0.8 to 2.3 times, and 34 that were run with spin 0.2 to 1.9. In semimetals and other hosts with few carriers, 46 gave 0.1 to 3.3 times. That leaves out the cases that we call unresolved and ten whose guests lay in another place, and no larger amount was compared. The functionals share these errors, so their spread is no bound on them.", "lab check": "This method narrowly passed its lab check on crystals. r²SCAN (or PBEsol, for three with moments) was off by a factor of 1.32 on average, where our limit for passing is 1.35, against the measured residual resistivities of 21 crystals with 2 to 26% of vacancies or solutes. It gave 0.6 to 1.3 times the measured value, but 3.5 times for one nitride whose perfect crystal is unstable. It put in the right order all ten pairs that differ only in amount, and whose measured values differ by over 20%. None had interstitials or exchanged atoms, and none was of NiAl, TiN, Ru, Mo, Rh or Ir.", "doubts": ["Some of these results are doubtful; see the notes after them."], "results": {"r²SCAN": {"the residual resistivity, in µΩ·cm": 13.7, "the same from each cell alone, µΩ·cm": [12.5, 14.7, 13.8], "the same from η of 0.2 to 0.6 eV, µΩ·cm": 19.9, "the same for the perfect crystal, which should give zero, µΩ·cm": 0.7, "states at the Fermi level, per eV and atom": 0.14, "the perfect crystal's states there": 0.23}, "PBEsol": {"the residual resistivity, in µΩ·cm": 14.8, "the same from each cell alone, µΩ·cm": [13.9, 16.6, 13.8], "the same from η of 0.2 to 0.6 eV, µΩ·cm": 21.4, "the same for the perfect crystal, which should give zero, µΩ·cm": 0.7, "states at the Fermi level, per eV and atom": 0.15, "the perfect crystal's states there": 0.25}, "LDA": {"the residual resistivity, in µΩ·cm": 14.3, "the same from each cell alone, µΩ·cm": [13.4, 16.2, 13.3], "the same from η of 0.2 to 0.6 eV, µΩ·cm": 20.6, "the same for the perfect crystal, which should give zero, µΩ·cm": 0.7, "states at the Fermi level, per eV and atom": 0.15, "the perfect crystal's states there": 0.25}}, "the methods' range, as % of their mean": 8, "the resistivity over the number of defects for each 100 of all the sites, µΩ·cm": {"r²SCAN": 4.8, "PBEsol": 5.2, "LDA": 5.1}, "the relaxed cells, in PBEsol": {"density, g/cm³": 8.37, "the perfect crystal's density, g/cm³": 8.22, "swelling over the perfect crystal with as many sites, % by volume (unsure by 0.5 points or more)": -0.2, "the largest principal strain of any cell against the perfect crystal, at equal volumes, % (unsure by up to 2 points)": 0.1, "rms move of the atoms from their sites, Å": 0.02, "shortest and typical distance from an atom of the first element to the nearest of the second, Å": {"Cu–Cu": [2.92, 4.36], "Cu–Al": [2.91, 2.92], "Cu–Rh": [2.56, 2.58], "Al–Al": [2.95, 2.96], "Al–Rh": [2.51, 2.55], "Rh–Rh": [2.94, 2.95]}}, "the first cell": {"vectors, Å": [[0.0, -11.886, 5.939], [2.966, -5.943, -11.878], [14.845, 2.973, 2.973]], "atoms, Å": [["Al", 4.46, -10.35, -7.41], ["Al", 4.46, -16.35, -4.45], ["Al", 4.46, -13.38, -4.45], ["Al", 4.46, -13.37, -1.49], ["Al", 4.5, -10.4, -4.46], ["Al", 4.46, -10.39, -1.5], ["Al", 4.46, -10.4, 1.48], ["Al", 4.5, -10.41, 4.46], ["Al", 4.5, -7.43, -4.5], ["Al", 4.46, -7.43, -1.5], ["Al", 4.46, -7.43, 1.49], ["Al", 4.46, -7.43, 4.46], ["Al", 4.46, -4.5, -7.42], ["Al", 4.41, -4.46, -4.46], ["Al", 4.46, -4.46, -1.49], ["Al", 4.46, -4.45, 1.49], ["Al", 7.42, -10.4, -7.37], ["Al", 4.46, -13.37, 1.48], ["Al", 4.45, -1.49, -1.49], ["Al", 4.46, -1.48, 1.49], ["Al", 7.42, -16.35, -4.45], ["Al", 7.43, -13.34, -4.45], ["Al", 7.42, -13.37, -1.49], ["Al", 7.42, -10.39, -1.54], ["Al", 7.42, -10.4, 1.52], ["Al", 7.38, -7.42, -7.37], ["Al", 7.42, -7.43, -1.54], ["Al", 7.42, -7.43, 1.49], ["Al", 7.41, -7.47, 4.47], ["Al", 10.38, -13.38, -4.45], ["Al", 7.46, -4.46, -7.42], ["Al", 7.42, -4.5, -4.46], ["Al", 7.42, -4.46, -1.49], ["Al", 7.42, -4.45, 1.49], ["Al", 10.38, -10.39, -7.41], ["Al", 7.42, -13.37, 1.48], ["Al", 7.42, -1.44, -1.49], ["Al", 7.42, -1.48, 1.49], ["Al", 10.38, -7.39, -7.41], ["Al", 10.38, -4.46, -10.39], ["Al", 10.38, -13.41, -1.49], ["Al", 10.34, -10.39, -4.46], ["Al", 10.38, -10.39, -1.49], ["Al", 10.38, -10.4, 1.49], ["Al", 10.34, -10.4, 4.46], ["Al", 10.34, -7.42, -4.45], ["Al", 10.38, -7.43, -1.49], ["Al", 10.38, -7.43, 1.49], ["Al", 10.38, -7.43, 4.46], ["Al", 13.35, -13.38, -4.45], ["Al", 10.38, -4.45, -4.49], ["Al", 10.38, -4.46, -1.49], ["Al", 10.38, -4.45, 1.49], ["Al", 10.39, -4.45, 4.46], ["Al", 10.38, -1.48, -4.45], ["Al", 10.38, -1.48, -1.48], ["Al", 10.38, -1.47, 1.49], ["Al", 13.35, -7.42, -7.42], ["Al", 10.39, 1.48, 1.49], ["Al", 13.35, -13.38, -1.48], ["Al", 13.35, -10.4, -4.45], ["Al", 13.36, -10.4, -1.49], ["Al", 13.36, -10.4, 1.49], ["Al", 13.36, -10.4, 4.45], ["Al", 13.35, -7.42, -4.45], ["Al", 13.35, -7.42, -1.49], ["Al", 13.36, -7.43, 1.49], ["Al", 13.36, -7.43, 4.46], ["Al", 13.36, -7.44, 7.43], ["Al", 13.31, -4.45, -7.41], ["Al", 13.36, -4.45, -4.45], ["Al", 13.35, -4.45, -1.48], ["Al", 13.36, -4.45, 1.48], ["Al", 13.36, -4.45, 4.46], ["Al", 16.33, -10.4, -4.45], ["Al", 13.35, -1.49, -4.45], ["Al", 13.4, -1.49, -1.49], ["Al", 13.36, -1.48, 1.49], ["Al", 13.37, -1.48, 4.46], ["Al", 13.37, 1.48, 1.48], ["Al", 16.33, -4.46, -7.42], ["Al", 16.33, -13.38, -1.48], ["Al", 16.33, -10.4, -1.48], ["Al", 16.33, -10.4, 1.48], ["Al", 1.49, -13.42, 1.48], ["Al", 16.33, -7.42, -4.45], ["Al", 16.33, -7.42, -1.49], ["Al", 1.49, -10.4, -1.49], ["Al", 1.49, -10.4, 1.48], ["Al", 1.49, -10.4, 4.45], ["Al", 16.38, -4.45, -4.45], ["Al", 16.33, -4.41, -1.49], ["Al", 1.49, -7.43, -1.49], ["Al", 1.49, -7.43, 1.49], ["Al", 4.46, -13.37, -7.42], ["Al", 16.33, -1.49, -4.41], ["Al", 1.49, -4.46, -1.54], ["Al", 1.5, -4.45, 1.49], ["Al", 1.49, -1.49, -1.49], ["Al", 4.46, -7.43, -10.34], ["Cu", 4.46, -7.43, -7.42], ["Cu", 7.43, -10.38, -4.45], ["Cu", 7.42, -10.4, 4.45], ["Cu", 7.42, -7.45, -4.45], ["Cu", 10.39, -4.45, -7.41], ["Cu", 1.48, -4.45, -4.46], ["Rh", 2.97, -11.89, -8.9], ["Rh", 0.01, -0.01, -0.01], ["Rh", 2.96, -14.87, -5.94], ["Rh", 2.96, -14.86, -2.97], ["Rh", 2.96, -11.89, -5.94], ["Rh", 2.96, -11.89, -2.97], ["Rh", 2.97, -11.87, 0.0], ["Rh", 2.96, -11.88, 2.96], ["Rh", 2.96, -8.93, -8.92], ["Rh", 2.94, -8.93, -5.92], ["Rh", 2.95, -8.92, -2.97], ["Rh", 2.97, -8.91, 0.0], ["Rh", 2.96, -8.92, 2.97], ["Rh", 2.95, -5.93, -8.93], ["Rh", 2.96, -5.95, -5.94], ["Rh", 2.98, -5.96, -2.95], ["Rh", 2.97, -5.94, 0.01], ["Rh", 2.97, -5.95, 2.97], ["Rh", 2.99, -2.95, -5.96], ["Rh", 2.99, -2.95, -2.96], ["Rh", 2.97, -2.98, 0.0], ["Rh", 2.96, -0.01, -0.01], ["Rh", 5.93, -14.88, -5.94], ["Rh", 5.93, -14.87, -2.97], ["Rh", 5.92, -11.92, -5.95], ["Rh", 5.92, -11.91, -2.96], ["Rh", 5.94, -11.87, 0.0], ["Rh", 5.92, -11.9, 2.95], ["Rh", 5.96, -8.93, -8.93], ["Rh", 5.93, -8.94, -5.95], ["Rh", 5.91, -8.91, -2.95], ["Rh", 5.94, -8.91, 0.0], ["Rh", 5.92, -8.9, 2.96], ["Rh", 5.92, -8.92, 5.96], ["Rh", 5.95, -5.93, -8.92], ["Rh", 5.94, -5.9, -5.94], ["Rh", 5.92, -5.92, -2.96], ["Rh", 5.94, -5.94, 0.01], ["Rh", 5.94, -5.94, 2.97], ["Rh", 5.94, -2.96, -5.94], ["Rh", 5.95, -2.97, -2.97], ["Rh", 5.94, -2.98, 0.0], ["Rh", 5.94, -2.97, 2.97], ["Rh", 5.92, -0.02, 0.01], ["Rh", 8.89, -14.85, -2.98], ["Rh", 8.92, -11.91, -5.95], ["Rh", 8.92, -11.9, -2.95], ["Rh", 8.9, -11.87, 0.0], ["Rh", 8.92, -11.9, 2.96], ["Rh", 8.94, -8.91, -5.97], ["Rh", 8.94, -8.91, -2.94], ["Rh", 8.9, -8.91, 0.01], ["Rh", 8.92, -8.89, 2.96], ["Rh", 8.92, -8.9, 5.95], ["Rh", 8.9, -5.96, -8.91], ["Rh", 8.91, -5.94, -5.93], ["Rh", 8.92, -5.92, -2.95], ["Rh", 8.9, -5.94, 0.01], ["Rh", 8.9, -5.94, 2.98], ["Rh", 8.89, -2.94, -5.92], ["Rh", 8.9, -2.97, -2.96], ["Rh", 8.9, -2.98, 0.0], ["Rh", 8.91, -2.97, 2.98], ["Rh", 8.91, -0.01, 0.02], ["Rh", 11.89, -14.85, -2.97], ["Rh", 11.88, -11.88, -5.93], ["Rh", 11.88, -11.88, -2.97], ["Rh", 11.87, -11.87, 0.0], ["Rh", 11.87, -11.88, 2.98], ["Rh", 11.89, -8.91, -5.93], ["Rh", 11.89, -8.91, -2.97], ["Rh", 11.87, -8.91, 0.0], ["Rh", 11.88, -8.91, 2.98], ["Rh", 11.88, -8.92, 5.94], ["Rh", 11.89, -5.96, -8.91], ["Rh", 11.89, -5.95, -5.91], ["Rh", 11.87, -5.94, -2.96], ["Rh", 11.87, -5.94, 0.01], ["Rh", 11.87, -5.94, 2.97], ["Rh", 11.88, -5.94, 5.94], ["Rh", 11.88, -2.95, -5.92], ["Rh", 11.86, -2.97, -2.96], ["Rh", 11.86, -2.97, 0.0], ["Rh", 11.88, -2.97, 2.97], ["Rh", 11.87, 0.0, 0.0], ["Rh", 11.88, 0.0, 2.98], ["Rh", 14.85, -14.86, -2.97], ["Rh", 14.85, -11.89, -2.97], ["Rh", 14.84, -11.89, -0.01], ["Rh", 14.83, -11.87, 2.95], ["Rh", 14.85, -8.91, -5.93], ["Rh", 14.84, -8.92, -2.97], ["Rh", 14.84, -8.91, 0.0], ["Rh", 14.85, -8.91, 2.97], ["Rh", 14.85, -8.91, 5.93], ["Rh", 14.85, -5.94, -5.94], ["Rh", 14.84, -5.94, -2.97], ["Rh", 14.84, -5.95, 0.0], ["Rh", 14.84, -5.94, 2.97], ["Rh", 14.85, -5.94, 5.94], ["Rh", 14.84, -2.97, -5.94], ["Rh", 14.82, -2.99, -2.98], ["Rh", 14.82, -2.99, 0.02], ["Rh", 14.85, -2.97, 2.98], ["Rh", 14.83, 0.02, 0.01], ["Rh", 14.86, 0.0, 2.97]]}, "notes_on_the_results": {"doubts": ["In r²SCAN, PBEsol and LDA a higher range of η moves the value by over 20%."]}, "run_times": ["relaxations with the learned potential PET-MAD, and not DFT, 4 runs (212 atoms): 15 to 36 s each on 4 vCPUs (AMD EPYC, Intel Xeon).", "PBEsol relaxation, in VASP, 4 runs (212 atoms): 643 to 2,085 s each on 32 vCPUs (AMD EPYC).", "r²SCAN single point with optical matrix elements, in VASP, 6 runs (212 atoms): 1,139 to 4,154 s each on 32 vCPUs (AMD EPYC, Intel Xeon).", "PBEsol single point with optical matrix elements, in VASP, 6 runs (212 atoms): 793 to 2,281 s each on 32 vCPUs (AMD EPYC, Intel Xeon).", "LDA single point with optical matrix elements, in VASP, 6 runs (212 atoms): 850 to 2,282 s each on 32 vCPUs (AMD EPYC, Intel Xeon)."]}